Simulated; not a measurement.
{"formula": "Li5Mn3Cr2O10", "space_group": "P-1", "property": "band gap", "method": {"name": "HSE06, without phonons or spin–orbit coupling", "program": "dft", "known_error": "In our tests on 44 magnetic insulators of 3d metals, HSE06 missed the measured gap, mostly an edge of absorption, by 0.7 eV on average, and was usually too wide."}, "notes": ["Whether the gap is direct is judged in the zone of the magnetic cell, which is twice as large as the crystal's primitive cell and folds its bands.", "Excitations within a partly filled d shell can absorb light far below this gap.", "The remaining notes are on the crystal's structure and ground state.", "r²SCAN+U can choose the wrong magnetic order, or give one to a crystal that really has none."], "structure": {"cell": {"a": 5.127, "b": 5.135, "c": 7.636, "alpha": 104.16, "beta": 108.24, "gamma": 99.49}, "sites": [["Li", "1a", 0, 0, 0], ["Li", "2i", 0.2253, 0.1085, 0.7244], ["Li", "2i", 0.425, 0.7059, 0.9192], ["Mn", "1g", 0, 0.5, 0.5], ["Mn", "2i", 0.3926, 0.1938, 0.395], ["Cr", "2i", 0.1927, 0.601, 0.1926], ["O", "2i", 0.029, 0.2698, 0.2677], ["O", "2i", 0.1857, 0.3667, 0.9492], ["O", "2i", 0.2132, 0.8235, 0.4605], ["O", "2i", 0.3832, 0.9507, 0.1631], ["O", "2i", 0.4148, 0.4269, 0.645]], "relaxed_in": "r²SCAN+U (U = 1.7 eV on Mn and 1 eV on Cr)", "starting_structure": "a calculated one from the Alexandria database"}, "values": {"band_gap_eV": 2.79, "gap_type": "indirect", "least_direct_gap_eV": 2.86, "sizes_of_the_largest_moments_within_atomic_spheres_μB": {"Mn": 3.38, "Cr": 2.39, "O": 0.13}}, "ground_state": {"method": "r²SCAN+U", "program": "dft", "energy_above_hull_meV_per_atom": 42, "band_gap_eV": 1.41, "magnetic_order": "antiferromagnetic"}, "run_times": {"this_property": ["HSE06 single point with band energies (40 atoms, 24 k-points, bands at 7 k-points, spin-polarised): 3.4 min on 16 vCPUs (Intel Xeon)."]}}